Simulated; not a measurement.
{"subject": "Diffusion of Cl in place of Al, with one Al vacancy, along the coincidence interface of IrAl(110) with O-terminated α-quartz SiO2(0001)", "series": ["Vacancies, alone or with a guest, diffusing along the coincidence interface of IrAl(110) with O-terminated α-quartz SiO2(0001), in which the moving element changes", "Diffusion of Cl in place of Al, with one Al vacancy, along interfaces of IrAl (CsCl type), in which the liner or cap changes"], "method": "Plane-wave PAW r²SCAN, at a cutoff of 570 eV, with no spin–orbit coupling, zero-point energy, tunnelling or entropy. The periodic cell has 228 sites and one defect, 8.5 Å from its images. Its size is fixed, as are the atoms at its second interface, 12.9 Å away through the IrAl and 11.5 Å on the other side. The perfect crystal's cell has 128 sites, and meshes that are about as dense. The perfect crystal's lowest form was also relaxed in r²SCAN in a cell of 432 sites. That changes its lowest energy by -0.37 eV in r²SCAN, and the segregation energies count from there. PBEsol and RPBE take r²SCAN's change. The perfect crystal's barriers are still the smaller cell's. A learned potential proposed the defect's forms and the hops between them, some of several atoms at once, from 4.5 Å into the IrAl, where heights are negative, to 1.0 Å beyond the interface. The guest wasn't tried on the sites of the SiO2 or inside that, where it may lie lower. An optimiser of ours then relaxed on r²SCAN's forces the forms that might be lowest, and the forms and saddles of the lowest routes, aiming at 0.03 eV/Å, on 3 k-points and with a Gaussian smearing of 0.25 eV. Those runs had no spin. It passed by those of the host's hops that the potential, corrected by the case's DFT results, put about 0.3 eV or more under their route's top. For some lesser hop it found only a path that stays under the route's top, and no saddle. Hops in which atoms pass from site to site in a ring round the cell, or that take an antisite about half its width from the rest of the defect, were left out. Each relaxed hop was traced from end to end, in steps that move no atom by more than about 1 Å, so a short one may have no points but its ends and its top. No frequencies were calculated. Each energy is a single point on 19 k-points, with a search for lower electronic states, extrapolated from a smearing of 0.15 eV. There the program solves a few k-points and interpolates to the rest, and the search's trials take a coarser mesh. The other methods are such single points on r²SCAN's deciding structures, on 19 k-points, scaled to their own volume of IrAl: PBEsol (510 eV, lengths × 0.9984) and RPBE (510 eV, lengths × 1.0128). Lengths, charges and moments are r²SCAN's. A route is a chain of hops that carries Cl on without end, at least partly along the named direction, and its migration barrier is its highest point over that defect's lowest form. A guest and its vacancy or extra atom travel together, within about half the cell's width, so routes on which they part are left out. Of the host's atoms only Al was sent from site to site, so forms and routes with antisites weren't sought, though any that turned up count. They could raise or lower the barrier. Each migration barrier counts from the lowest state in its own cell, so where the interface binds the mover it can have a higher one than the crystal and still carry more.", "known_errors": "In random cases without a gap, a second search, twice as hard and on another potential, changed the easiest direction's value by 0.03 eV on average (2% of the mean value), and by over 0.1 eV in 4 of 32, and the other direction's by 0.02 eV on average (1% of the mean value), and by over 0.1 eV in 3 of 32. In tests, mostly of metals' grain boundaries, a new search in a cell of about twice the area changed the easiest direction's value by 0.15 eV on average (8% of the mean value), and by over 0.1 eV in 7 of 12, and the other direction's by 0.13 eV on average (6% of the mean value), and by over 0.1 eV in 3 of 11. One ordered boundary or interface at 0 K isn't a real one, which is more disordered and has many routes. Perfect IrAl is barely stable against vacancies, and in r²SCAN slightly unstable. ", "lab_check": "This sort missed its lab check, of activation energies along wires' interfaces. Differences between liners or caps were off by 0.39 eV, or 128% of their measured size. Real liners and caps are often amorphous, and ours are crystals.", "clean_interface": {"method": "r²SCAN", "surface_cells_of_wire_and_partner": [10, 6], "angle_between_their_shortest_lattice_vectors_deg": 0.0, "wire_strain_percent": 0, "partner_principal_strains_percent": [1.4, -0.6], "wire_thickness_A": 12.9, "partner_thickness_A": 11.5, "wire_atoms_in_a_full_layer": 20, "wire_atoms_added_at_the_interface": 6, "wires_outer_layers": [{"atoms": 6, "spacing_from_the_partners_first_layer_A": 0.51}, {"atoms": 20, "spacing_from_the_partners_first_layer_A": 2.4}], "pairs_across_the_interface": {"Al-O": {"shortest_A": 1.7, "within_2.24_A": {"pairs_per_nm2": 14.2, "mean_A": 1.84}}, "Al-Si": {"shortest_A": 3.0}, "Ir-O": {"shortest_A": 3.05}, "Ir-Si": {"shortest_A": 4.02}}, "work_of_parting_one_layer_within_the_wire_J_m2": 3.75, "partner": "Every layer of it has distorted, by 0.19 to 1.0 Å.", "found_by": "learned potentials' searches over translations and the number of the wire's formula units, with the lowest forms relaxed in r²SCAN. The orientation and termination were chosen, and the interface was kept sharp.", "antisites": "The clean interface already has Ir on sites of the crystal's Al (1.3 to 1.4 Å from the plane). Sites here are named by their atoms in the clean cell. So a guest or vacancy in such an atom's place is really on the other sublattice, and its binding includes that antisite's removal, while the other element in its place restores the crystal's order."}, "in_the_perfect_crystal": [{"defect": "Cl in place of Al, with one Al vacancy", "searched": {"PET-MAD": {"starts": 22, "forms": 6, "paths": 10}, "r²SCAN": {"forms": 3, "paths": 3}}, "forms": [{"form": "A", "Cl": {"neighbours_A": {"Ir": [2.32, 2.32, 2.36, 2.37]}, "next_atom_beyond_those_A": 3.06, "Voronoi_volume_A3": 17.0, "from_the_nearest_Al_site_A": 1.06, "Bader_charge_e": -0.44}, "emptiest_Al_site_before_it_was_emptied": {"neighbours_A": {"Ir": [2.59, 2.59, 2.59, 2.59, 2.59, 2.59, 2.59, 2.59], "Al": [2.99, 2.99, 2.99, 2.99, 2.99, 2.99]}, "next_atom_beyond_those_A": 4.23, "Voronoi_volume_A3": 13.4}, "nearest_atom_to_that_site_now_A": 1.94, "Cl_to_that_A": 1.94, "over_the_lowest_form_eV": {"r²SCAN": 0.0}}, {"form": "B", "Cl": {"neighbours_A": {"Ir": [2.32, 2.32, 2.37, 2.37]}, "next_atom_beyond_those_A": 3.07, "Voronoi_volume_A3": 17.0, "from_the_nearest_Al_site_A": 1.06, "Bader_charge_e": -0.44}, "emptiest_Al_site_before_it_was_emptied": {"neighbours_A": {"Ir": [2.59, 2.59, 2.59, 2.59, 2.59, 2.59, 2.59, 2.59], "Al": [2.99, 2.99, 2.99, 2.99, 2.99, 2.99]}, "next_atom_beyond_those_A": 4.23, "Voronoi_volume_A3": 13.4}, "nearest_atom_to_that_site_now_A": 1.93, "Cl_to_that_A": 1.93, "over_the_lowest_form_eV": {"r²SCAN": 0.0}}, {"form": "C", "Cl": {"neighbours_A": {"Ir": [2.63, 2.63, 2.68, 2.69, 2.71, 2.72, 2.75, 2.76], "Al": [2.94, 2.94, 2.95, 2.96, 3.02, 3.03]}, "next_atom_beyond_those_A": 4.17, "Voronoi_volume_A3": 14.5, "from_the_nearest_Al_site_A": 0.07, "Bader_charge_e": -0.47}, "emptiest_Al_site_before_it_was_emptied": {"neighbours_A": {"Ir": [2.59, 2.59, 2.59, 2.59, 2.59, 2.59, 2.59, 2.59], "Al": [2.99, 2.99, 2.99, 2.99, 2.99, 2.99]}, "next_atom_beyond_those_A": 4.23, "Voronoi_volume_A3": 13.4}, "nearest_atom_to_that_site_now_A": 2.53, "Cl_to_that_A": 4.16, "over_the_lowest_form_eV": {"r²SCAN": 0.98}}], "main_hops": [{"hop": 1, "between_forms": ["C", "B"], "atoms_that_move_A": [["Al", 2.98], ["Cl", 1.87]], "Cl_at_the_top": {"neighbours_A": {"Ir": [2.33, 2.33, 2.52, 2.53], "Al": [2.4]}, "next_atom_beyond_those_A": 2.86, "Voronoi_volume_A3": 14.6, "Bader_charge_e": -0.55}, "top_over_its_two_ends_eV": {"r²SCAN": [1.49, 2.47]}, "top_over_the_lowest_form_eV": {"r²SCAN": 2.47}}], "lowest_route_in_any_direction": {"hops_in_a_repeat": 5, "repeat_A": 2.99, "highest_hop": 1, "migration_barrier_eV": {"r²SCAN": 2.47, "PBEsol": 2.31, "RPBE": 2.16}}}], "at_the_interface": [{"defect": "Cl in place of Al, with one Al vacancy", "searched": {"PET-MAD": {"starts": 292, "forms": 315, "paths": 315}, "r²SCAN": {"forms": 69, "paths": 38, "further_tops_looked_at": 20}}, "forms": [{"form": "A", "Cl": {"height_A": -0.1, "neighbours_A": {"Ir": [2.39, 2.41]}, "next_atom_beyond_those_A": 3.01, "Voronoi_volume_A3": 20.9, "from_the_nearest_Al_site_A": 1.79, "Bader_charge_e": -0.46}, "emptiest_Al_site_before_it_was_emptied": {"height_A": -3.73, "neighbours_A": {"Ir": [2.52, 2.54, 2.58, 2.58, 2.59, 2.6, 2.6, 2.61]}, "next_atom_beyond_those_A": 2.93, "Voronoi_volume_A3": 13.4}, "nearest_atom_to_that_site_now_A": 2.32, "Cl_to_that_A": 5.69, "over_the_lowest_form_eV": {"r²SCAN": 0.0}}, {"form": "B", "Cl": {"height_A": -0.12, "neighbours_A": {"Ir": [2.31, 2.39]}, "next_atom_beyond_those_A": 2.88, "Voronoi_volume_A3": 21.2, "from_the_nearest_Al_site_A": 1.93, "Bader_charge_e": -0.43, "moment_muB": -0.0}, "emptiest_Al_site_before_it_was_emptied": {"height_A": -1.05, "neighbours_A": {"O": [1.96]}, "next_atom_beyond_those_A": 2.54, "Voronoi_volume_A3": 16.0}, "nearest_atom_to_that_site_now_A": 2.04, "Cl_to_that_A": 2.92, "over_the_lowest_form_eV": {"r²SCAN": 0.99}}, {"form": "C", "Cl": {"height_A": 0.5, "neighbours_A": {"Ir": [2.39, 2.41]}, "next_atom_beyond_those_A": 2.76, "Voronoi_volume_A3": 18.2, "from_the_nearest_Al_site_A": 2.5, "Bader_charge_e": -0.47, "moment_muB": -0.0}, "emptiest_Al_site_before_it_was_emptied": {"height_A": -3.67, "neighbours_A": {"Ir": [2.48, 2.56, 2.56, 2.59, 2.59, 2.61, 2.62, 2.64, 3.2], "Al": [2.95, 2.97, 2.99, 3.02]}, "next_atom_beyond_those_A": 3.59, "Voronoi_volume_A3": 13.6}, "nearest_atom_to_that_site_now_A": 2.26, "Cl_to_that_A": 5.39, "over_the_lowest_form_eV": {"r²SCAN": 1.31}}, {"form": "D", "Cl": {"height_A": 0.01, "neighbours_A": {"Ir": [2.36, 2.37]}, "next_atom_beyond_those_A": 2.73, "Voronoi_volume_A3": 21.8, "from_the_nearest_Al_site_A": 1.65, "Bader_charge_e": -0.41, "moment_muB": 0.0}, "emptiest_Al_site_before_it_was_emptied": {"height_A": -1.58, "neighbours_A": {"Ir": [2.55, 2.57, 2.58, 2.63, 2.63, 2.7], "Al": [2.91, 2.91, 3.0, 3.0, 3.15]}, "next_atom_beyond_those_A": 3.5, "Voronoi_volume_A3": 17.2}, "nearest_atom_to_that_site_now_A": 2.4, "Cl_to_that_A": 3.73, "over_the_lowest_form_eV": {"r²SCAN": 1.59}}, {"form": "E", "Cl": {"height_A": -0.03, "neighbours_A": {"Ir": [2.38, 2.42]}, "next_atom_beyond_those_A": 2.81, "Voronoi_volume_A3": 21.1, "from_the_nearest_Al_site_A": 1.59, "Bader_charge_e": -0.45}, "emptiest_Al_site_before_it_was_emptied": {"height_A": 0.39, "neighbours_A": {"O": [1.71, 1.8]}, "next_atom_beyond_those_A": 2.42, "Voronoi_volume_A3": 14.9}, "nearest_atom_to_that_site_now_A": 1.9, "Cl_to_that_A": 3.0, "host_atoms_well_off_their_sites": 4, "over_the_lowest_form_eV": {"r²SCAN": 1.95}}, {"form": "F", "Cl": {"height_A": -0.12, "neighbours_A": {"Ir": [2.32, 2.38]}, "next_atom_beyond_those_A": 2.77, "Voronoi_volume_A3": 20.8, "from_the_nearest_Al_site_A": 1.45, "Bader_charge_e": -0.44, "moment_muB": 0.0}, "emptiest_Al_site_before_it_was_emptied": {"height_A": -1.58, "neighbours_A": {"Ir": [2.55, 2.57, 2.58, 2.63, 2.63, 2.7], "Al": [2.91, 2.91, 3.0, 3.0, 3.15]}, "next_atom_beyond_those_A": 3.5, "Voronoi_volume_A3": 17.2}, "nearest_atom_to_that_site_now_A": 1.98, "Cl_to_that_A": 3.28, "host_atoms_well_off_their_sites": 2, "over_the_lowest_form_eV": {"r²SCAN": 2.18}}, {"form": "G", "Cl": {"height_A": -0.14, "neighbours_A": {"Ir": [2.35, 2.41]}, "next_atom_beyond_those_A": 2.81, "Voronoi_volume_A3": 20.8, "from_the_nearest_Al_site_A": 1.36, "Bader_charge_e": -0.45, "moment_muB": -0.0}, "emptiest_Al_site_before_it_was_emptied": {"height_A": -1.05, "neighbours_A": {"O": [1.93]}, "next_atom_beyond_those_A": 2.55, "Voronoi_volume_A3": 15.6}, "nearest_atom_to_that_site_now_A": 2.15, "Cl_to_that_A": 4.75, "host_atoms_well_off_their_sites": 2, "over_the_lowest_form_eV": {"r²SCAN": 2.6}}], "main_hops": [{"hop": 1, "between_forms": ["B", "F"], "atoms_that_move_A": [["Al", 1.98], ["Cl", 1.7], ["O", 1.07], ["O", 0.83]], "Cl_at_the_top": {"height_A": -0.09, "neighbours_A": {"Ir": [2.32, 2.38]}, "next_atom_beyond_those_A": 2.75, "Voronoi_volume_A3": 21.0, "Bader_charge_e": -0.42, "moment_muB": 0.0}, "top_over_its_two_ends_eV": {"r²SCAN": [1.3, 0.11]}, "top_over_the_lowest_form_eV": {"r²SCAN": 2.29}}, {"hop": 2, "between_forms": ["E", "G"], "atoms_that_move_A": [["Al", 2.23], ["O", 0.88], ["Al", 0.83]], "Al_at_the_top": {"height_A": -0.04, "neighbours_A": {"O": [1.67]}, "next_atom_beyond_those_A": 2.43, "Voronoi_volume_A3": 17.7, "Bader_charge_e": 2.28, "moment_muB": 0.0}, "top_over_its_two_ends_eV": {"r²SCAN": [1.08, 0.43]}, "top_over_the_lowest_form_eV": {"r²SCAN": 3.03}}, {"hop": 3, "between_forms": ["one that isn't listed", "one that isn't listed"], "atoms_that_move_A": [["Al", 2.54], ["Al", 1.43]], "Al_at_the_top": {"height_A": -0.19, "neighbours_A": {"O": [1.67]}, "next_atom_beyond_those_A": 2.34, "Voronoi_volume_A3": 16.3, "Bader_charge_e": 2.33}, "top_over_the_lowest_form_eV": {"r²SCAN": 3.15}}, {"hop": 4, "between_forms": ["C", "D"], "atoms_that_move_A": [["Al", 3.27], ["Cl", 1.69]], "Cl_at_the_top": {"height_A": 0.11, "neighbours_A": {"Ir": [2.36, 2.36]}, "next_atom_beyond_those_A": 2.75, "Voronoi_volume_A3": 20.8, "Bader_charge_e": -0.42, "moment_muB": 0.0}, "top": "A saddle that converged only to 0.23 eV/Å.", "top_over_its_two_ends_eV": {"r²SCAN": [1.84, 1.57]}, "top_over_the_lowest_form_eV": {"r²SCAN": 3.15}}, {"hop": 5, "between_forms": ["one that isn't listed", "one that isn't listed"], "atoms_that_move_A": [["Al", 2.87]], "Al_at_the_top": {"height_A": -3.41, "neighbours_A": {"Ir": [2.31, 2.34, 2.4, 2.48, 2.72]}, "next_atom_beyond_those_A": 3.22, "Voronoi_volume_A3": 17.3, "Bader_charge_e": 2.22, "moment_muB": 0.0}, "top_over_the_lowest_form_eV": {"r²SCAN": 3.21}}, {"hop": 6, "between_forms": ["one that isn't listed", "one that isn't listed"], "atoms_that_move_A": [["Al", 2.87]], "Al_at_the_top": {"height_A": -3.5, "neighbours_A": {"Ir": [2.29, 2.36, 2.4, 2.43]}, "next_atom_beyond_those_A": 2.95, "Voronoi_volume_A3": 18.0, "Bader_charge_e": 2.2, "moment_muB": -0.0}, "top_over_the_lowest_form_eV": {"r²SCAN": 3.22}}], "lowest_route_along_[001]": {"hops_in_a_repeat": 36, "repeat_A": {"[001]": 14.97, "[1-10]": 0.0}, "highest_hop": 6, "migration_barrier_eV": {"r²SCAN": 3.22, "PBEsol": 3.39, "RPBE": 3.15}}, "lowest_route_along_[1-10]": {"hops_in_a_repeat": 15, "repeat_A": {"[001]": 0.0, "[1-10]": 8.47}, "highest_hop": 2, "migration_barrier_eV": {"r²SCAN": 3.03, "PBEsol": 2.85, "RPBE": 2.65}}}], "result": {"in the perfect crystal": {"migration_barrier_eV": {"r²SCAN": 2.47, "PBEsol": 2.31, "RPBE": 2.16}}, "along [001]": {"migration_barrier_eV": {"r²SCAN": 3.22, "PBEsol": 3.39, "RPBE": 3.15}}, "along [1-10]": {"migration_barrier_eV": {"r²SCAN": 3.03, "PBEsol": 2.85, "RPBE": 2.65}}, "easiest_top_over_the_lowest_state_in_the_perfect_crystal_eV": {"r²SCAN": 1.47, "PBEsol": 1.49, "RPBE": 1.24}, "easiest_direction_less_the_perfect_crystal_eV": {"r²SCAN": 0.56, "PBEsol": 0.54, "RPBE": 0.49}, "with_the_segregation_energy_counted": {"about": "That difference plus the segregation energy is the change in the activation energy of the flux that this defect carries, while it's dilute and in equilibrium with the perfect crystal. A strongly bound one soon fills its sites, and then gains less. Another defect may carry more.", "easiest_direction_less_the_perfect_crystal_eV": {"r²SCAN": -1.0, "PBEsol": -0.82, "RPBE": -0.92}, "agreement": "The methods agree on the sign. In r²SCAN, PBEsol and RPBE that flux has a lower activation energy along the interface. They span 0.18 eV, or 18% of the largest."}, "log10_rates": {"about": "The common logarithm of (kT/h) exp(−E/kT), per second, with that migration barrier as E. The prefactor is assumed, and entropies and correlation are left out, so it may be off by a few powers of ten. It's for a defect that is already there.", "at_100_C": {"easiest direction": {"r²SCAN": -28.0, "PBEsol": -25.6, "RPBE": -22.9, "spread": 5.1}, "perfect crystal": {"r²SCAN": -20.5, "PBEsol": -18.3, "RPBE": -16.3, "spread": 4.2}}, "at_400_C": {"easiest direction": {"r²SCAN": -9.5, "PBEsol": -8.2, "RPBE": -6.7, "spread": 2.8}, "perfect crystal": {"r²SCAN": -5.3, "PBEsol": -4.1, "RPBE": -3.0, "spread": 2.3}}}}, "structures": {"of": "Cl in place of Al, with one Al vacancy, at the interface, relaxed in r²SCAN", "cell_A": [[0.0, 8.4671, 0.0], [-14.9678, 0.0, 0.0], [-0.5509, -0.9643, 24.3807]], "interface_at_z_A": 12.19, "symbols": "Ir Ir Ir Ir Ir Ir Ir Ir Ir Ir Si Si Si Si Si Si O O O O O O O O O O O O Al Al Al Al Al Al Al Al Al Al Ir Ir Ir Ir Ir Ir Ir Ir Ir Ir Ir Ir Ir Ir Ir Ir Ir Ir Ir Ir Ir Ir Ir Ir Ir Ir Ir Ir Ir Ir Ir Ir Ir Ir Ir Ir Ir Ir Ir Ir Ir Ir Ir Ir Ir Ir Ir Ir Ir Ir O O O O O O O O O O O O Si Si Si Si Si Si O O O O O O O O O O O O Si Si Si Si Si Si O O O O O O O O O O O O Si Si Si Si Si Si O O O O O O O O O O O O Si Si Si Si Si Si O O O O O O O O O O O O Ir Ir Ir Al Al Al Al Al Al Al Al Al Al Al Al Al Al Al Al Al Al Al Al Al Al Al Al Al Al Al Al Al Al Al Al Al Al Al Al Al Al Al Al Al Al Al Al Al Al Al Al Al Al Al Cl", "lowest_form_A": [[3.05, -0.23, 0.2], [3.31, -4.6, 0.14], [6.31, -0.38, 0.15], [6.32, -4.42, 0.19], [9.28, -0.2, 0.21], [9.23, -4.55, 0.22], [12.12, -0.31, 0.22], [12.22, -4.42, 0.24], [0.27, -0.23, 0.21], [0.08, -4.5, 0.21], [0.24, -2.73, 21.72], [5.24, -2.66, 21.55], [10.26, -2.48, 21.78], [2.75, -6.89, 21.5], [7.68, -6.74, 21.75], [12.79, -6.76, 21.79], [1.25, -2.55, 22.99], [6.49, -2.48, 22.59], [11.62, -2.32, 22.66], [3.7, -6.8, 22.83], [9.06, -6.65, 22.62], [14.03, -6.82, 22.89], [3.99, -3.16, 22.41], [9.15, -2.93, 22.92], [13.97, -3.56, 22.31], [6.5, -6.99, 22.83], [11.67, -7.21, 22.92], [1.38, -7.52, 21.98], [4.18, -7.83, 24.22], [4.09, -3.41, 24.14], [7.1, -7.71, 24.37], [7.38, -3.42, 23.81], [10.08, -7.59, 23.8], [10.66, -2.52, 0.08], [13.04, -7.75, 24.34], [12.87, -3.31, 23.64], [0.79, -7.56, 23.6], [1.73, -2.67, 0.03], [3.23, -6.81, 2.2], [3.2, -2.58, 2.16], [6.19, -6.82, 2.16], [6.18, -2.56, 2.18], [9.18, -6.79, 2.22], [9.18, -2.56, 2.19], [12.17, -6.8, 2.19], [12.19, -2.54, 2.24], [0.2, -6.76, 2.2], [0.22, -2.57, 2.19], [3.2, -4.69, 4.3], [3.21, -0.47, 4.29], [6.2, -4.7, 4.3], [6.18, -0.46, 4.28], [9.17, -4.68, 4.31], [9.17, -0.46, 4.31], [12.17, -4.68, 4.31], [12.18, -0.44, 4.32], [0.22, -4.68, 4.31], [0.2, -0.44, 4.3], [3.2, -2.58, 6.36], [3.19, -6.82, 6.39], [6.21, -2.6, 6.34], [6.17, -6.83, 6.4], [9.16, -2.57, 6.36], [9.18, -6.82, 6.39], [12.17, -2.57, 6.36], [12.18, -6.79, 6.37], [0.2, -2.56, 6.38], [0.2, -6.8, 6.38], [3.19, -0.52, 8.48], [3.2, -4.7, 8.5], [6.17, -0.5, 8.46], [6.21, -4.72, 8.52], [9.17, -0.46, 8.48], [9.23, -4.68, 8.51], [12.16, -0.43, 8.48], [12.16, -4.66, 8.41], [0.21, -0.45, 8.5], [0.16, -4.64, 8.49], [3.12, -6.64, 10.56], [3.3, -2.52, 10.44], [6.38, -6.82, 10.37], [6.14, -2.44, 10.57], [9.08, -6.8, 10.41], [9.22, -2.59, 10.55], [12.13, -6.99, 10.6], [12.13, -2.36, 10.57], [0.19, -6.72, 10.48], [0.14, -2.51, 10.63], [1.83, -4.11, 12.93], [7.49, -4.28, 12.94], [12.78, -4.75, 13.8], [4.58, -8.37, 12.86], [10.1, -8.42, 13.03], [13.88, -8.11, 13.12], [2.74, -1.6, 13.85], [8.15, -1.59, 13.88], [12.95, -1.93, 13.94], [5.62, -5.93, 13.86], [10.48, -5.96, 14.07], [0.27, -5.95, 13.97], [3.83, -0.49, 14.23], [9.18, -8.93, 14.32], [13.61, -0.57, 14.48], [6.63, -4.77, 14.29], [11.49, -4.96, 14.8], [1.26, -4.77, 14.36], [0.49, -3.5, 15.01], [5.84, -3.49, 14.88], [10.74, -3.57, 15.12], [3.1, -7.72, 14.94], [8.34, -7.69, 14.89], [12.72, -8.02, 15.37], [4.98, -1.06, 15.23], [10.14, -1.03, 15.49], [-0.08, -0.99, 15.41], [7.68, -5.23, 15.43], [12.13, -5.55, 16.15], [2.42, -5.26, 15.38], [0.39, -2.37, 16.15], [5.48, -2.39, 16.0], [10.48, -2.42, 16.23], [2.92, -6.63, 16.11], [8.08, -6.64, 16.09], [12.74, -6.97, 16.6], [1.82, -2.14, 16.85], [6.8, -2.1, 16.9], [11.82, -2.18, 17.08], [4.34, -6.41, 16.86], [9.42, -6.44, 16.97], [14.23, -6.74, 17.12], [4.32, -2.94, 16.98], [9.3, -2.84, 17.25], [14.31, -2.87, 17.28], [6.88, -7.17, 17.04], [11.77, -7.51, 17.76], [1.85, -7.15, 17.22], [2.97, -2.7, 17.84], [7.87, -2.69, 17.96], [12.95, -2.66, 18.11], [5.49, -6.99, 17.83], [10.32, -6.96, 18.2], [0.51, -6.99, 18.11], [2.56, -4.1, 18.52], [7.44, -4.15, 18.53], [12.48, -4.01, 18.88], [5.1, -8.43, 18.45], [9.58, -8.21, 18.89], [0.19, -8.32, 18.99], [3.18, -1.61, 19.01], [7.95, -1.72, 19.26], [13.13, -1.52, 19.22], [5.67, -5.97, 19.07], [10.5, -5.76, 19.26], [0.64, -5.74, 19.13], [4.18, -9.0, 19.66], [8.74, -9.0, 19.99], [14.08, -8.95, 20.01], [6.55, -4.79, 19.71], [11.47, -4.68, 19.95], [1.69, -4.68, 19.75], [0.88, -3.48, 20.45], [5.58, -3.69, 20.36], [10.5, -3.58, 20.64], [3.38, -7.78, 20.31], [7.73, -8.0, 20.74], [13.09, -7.83, 20.65], [5.03, -1.22, 20.84], [9.78, -1.1, 21.1], [-0.18, -1.25, 21.22], [7.49, -5.38, 20.9], [12.35, -5.39, 21.11], [2.6, -5.4, 20.87], [13.49, -4.68, 10.85], [1.76, -8.8, 10.75], [10.85, -4.67, 10.83], [4.73, -4.69, 2.15], [4.7, -0.46, 2.08], [7.7, -4.68, 2.18], [7.7, -0.47, 2.17], [10.69, -4.7, 2.2], [10.68, -0.43, 2.23], [13.67, -4.66, 2.23], [13.7, -0.46, 2.15], [1.74, -4.72, 2.1], [1.7, -0.43, 2.22], [4.71, -2.58, 4.24], [4.71, -6.8, 4.28], [7.67, -2.57, 4.25], [7.68, -6.8, 4.28], [10.67, -2.56, 4.26], [10.66, -6.79, 4.3], [13.69, -2.55, 4.28], [13.67, -6.79, 4.25], [1.7, -2.57, 4.25], [1.72, -6.79, 4.26], [4.7, -0.46, 6.41], [4.71, -4.71, 6.45], [7.68, -0.42, 6.46], [7.68, -4.75, 6.5], [10.68, -0.45, 6.43], [10.64, -4.69, 6.41], [13.66, -0.44, 6.44], [13.69, -4.68, 6.4], [1.7, -0.46, 6.42], [1.71, -4.68, 6.45], [4.69, -6.82, 8.55], [4.76, -2.64, 8.43], [7.68, -2.6, 8.54], [10.66, -6.82, 8.5], [10.66, -2.54, 8.46], [13.65, -6.8, 8.51], [13.65, -2.53, 8.53], [1.7, -6.79, 8.47], [1.67, -2.6, 8.54], [4.59, -0.35, 10.98], [10.32, -6.62, 12.5], [7.67, -8.93, 10.55], [7.72, -4.74, 11.0], [10.47, -0.51, 11.26], [13.92, -6.19, 12.86], [13.93, -8.8, 11.36], [1.58, -4.65, 11.11], [1.9, -2.29, 12.53], [5.09, -6.65, 12.4], [7.84, -2.57, 12.53], [12.97, -3.24, 12.79], [4.67, -3.6, 12.09]], "top_of_the_easiest_route_A": [[3.05, -0.23, 0.2], [3.31, -4.6, 0.14], [6.31, -0.38, 0.15], [6.32, -4.42, 0.19], [9.28, -0.2, 0.21], [9.23, -4.55, 0.22], [12.12, -0.31, 0.22], [12.22, -4.42, 0.24], [0.27, -0.23, 0.21], [0.08, -4.5, 0.21], [0.24, -2.73, 21.72], [5.24, -2.66, 21.55], [10.26, -2.48, 21.78], [2.75, -6.89, 21.5], [7.68, -6.74, 21.75], [12.79, -6.76, 21.79], [1.25, -2.55, 22.99], [6.49, -2.48, 22.59], [11.62, -2.32, 22.66], [3.7, -6.8, 22.83], [9.06, -6.65, 22.62], [14.03, -6.82, 22.89], [3.99, -3.16, 22.41], [9.15, -2.93, 22.92], [13.97, -3.56, 22.31], [6.5, -6.99, 22.83], [11.67, -7.21, 22.92], [1.38, -7.52, 21.98], [4.18, -7.83, 24.22], [4.09, -3.41, 24.14], [7.1, -7.71, 24.37], [7.38, -3.42, 23.81], [10.08, -7.59, 23.8], [10.66, -2.52, 0.08], [13.04, -7.75, 24.34], [12.87, -3.31, 23.64], [0.79, -7.56, 23.6], [1.73, -2.67, 0.03], [3.26, -6.78, 2.18], [3.24, -2.56, 2.15], [6.22, -6.79, 2.15], [6.22, -2.54, 2.18], [9.22, -6.77, 2.21], [9.21, -2.54, 2.2], [12.21, -6.78, 2.18], [12.23, -2.52, 2.23], [0.24, -6.74, 2.19], [0.26, -2.55, 2.18], [3.26, -4.65, 4.28], [3.26, -0.43, 4.28], [6.25, -4.67, 4.29], [6.24, -0.41, 4.28], [9.24, -4.65, 4.31], [9.23, -0.43, 4.31], [12.23, -4.65, 4.3], [12.25, -0.42, 4.31], [0.28, -4.66, 4.3], [0.26, -0.41, 4.3], [3.27, -2.53, 6.34], [3.3, -6.78, 6.37], [6.28, -2.53, 6.35], [6.26, -6.76, 6.36], [9.25, -2.53, 6.38], [9.27, -6.78, 6.35], [12.27, -2.54, 6.36], [12.27, -6.77, 6.36], [0.3, -2.52, 6.38], [0.29, -6.78, 6.37], [3.29, -0.42, 8.49], [3.3, -4.64, 8.46], [6.28, -0.41, 8.48], [6.29, -4.65, 8.49], [9.28, -0.42, 8.48], [9.32, -4.65, 8.48], [12.28, -0.41, 8.48], [12.29, -4.64, 8.4], [0.33, -0.41, 8.52], [0.28, -4.62, 8.47], [3.23, -6.59, 10.54], [3.48, -2.61, 10.48], [6.47, -6.87, 10.49], [6.09, -2.58, 10.5], [9.28, -6.9, 10.44], [9.46, -2.61, 10.51], [12.3, -6.98, 10.58], [12.32, -2.37, 10.55], [0.36, -6.73, 10.48], [0.26, -2.52, 10.61], [1.92, -4.12, 12.99], [7.39, -3.61, 13.78], [12.87, -4.77, 13.79], [4.79, -8.48, 13.49], [10.32, -8.4, 12.98], [13.98, -8.12, 13.11], [2.75, -1.69, 14.02], [8.06, -1.08, 12.93], [13.02, -1.94, 13.93], [5.34, -5.26, 13.12], [10.61, -6.03, 14.1], [0.35, -5.95, 14.0], [3.75, -0.57, 14.58], [9.12, -8.89, 14.01], [13.68, -0.58, 14.47], [6.24, -4.57, 14.33], [11.59, -5.0, 14.81], [1.32, -4.77, 14.41], [0.5, -3.53, 15.06], [5.23, -3.67, 15.21], [10.78, -3.65, 15.11], [2.85, -7.82, 15.15], [8.31, -7.76, 14.8], [12.73, -8.06, 15.33], [4.69, -1.14, 15.77], [9.8, -1.33, 15.15], [-0.03, -0.99, 15.41], [7.02, -5.59, 15.32], [12.23, -5.55, 16.17], [2.44, -5.27, 15.47], [0.39, -2.36, 16.17], [5.28, -2.51, 16.32], [10.39, -2.47, 16.12], [2.85, -6.64, 16.23], [7.85, -6.78, 16.01], [12.69, -7.04, 16.59], [1.8, -2.17, 16.94], [6.77, -2.26, 16.89], [11.71, -2.08, 16.98], [4.32, -6.49, 16.88], [9.19, -6.39, 16.88], [14.13, -6.88, 17.25], [4.33, -3.01, 17.52], [9.28, -2.9, 17.21], [14.22, -2.81, 17.24], [6.82, -7.46, 17.05], [11.54, -7.54, 17.6], [1.8, -7.04, 17.4], [2.84, -2.74, 18.04], [7.86, -2.75, 17.96], [12.83, -2.59, 18.03], [5.45, -7.12, 17.85], [10.14, -6.91, 18.09], [0.43, -7.03, 18.23], [2.35, -4.19, 18.54], [7.45, -4.2, 18.55], [12.37, -3.94, 18.81], [4.98, -8.54, 18.47], [9.44, -8.13, 18.85], [0.21, -8.4, 19.05], [2.96, -1.64, 19.23], [7.96, -1.75, 19.24], [13.03, -1.47, 19.17], [5.71, -6.07, 19.06], [10.44, -5.7, 19.13], [0.45, -5.82, 19.3], [4.08, -9.05, 19.71], [8.71, -9.0, 19.97], [14.02, -8.99, 20.02], [6.52, -4.84, 19.7], [11.42, -4.68, 19.89], [1.56, -4.75, 19.81], [0.82, -3.48, 20.45], [5.57, -3.73, 20.37], [10.47, -3.62, 20.66], [3.38, -7.74, 20.31], [7.71, -8.04, 20.78], [13.06, -7.85, 20.66], [5.01, -1.23, 20.85], [9.8, -1.11, 21.05], [-0.25, -1.27, 21.25], [7.49, -5.4, 20.89], [12.31, -5.43, 21.03], [2.54, -5.4, 20.9], [13.68, -4.69, 10.86], [1.94, -8.88, 10.8], [11.02, -4.65, 10.83], [4.76, -4.66, 2.14], [4.73, -0.44, 2.08], [7.73, -4.66, 2.18], [7.73, -0.45, 2.17], [10.72, -4.68, 2.2], [10.71, -0.42, 2.22], [13.7, -4.64, 2.23], [13.72, -0.44, 2.15], [1.76, -4.69, 2.09], [1.72, -0.41, 2.21], [4.77, -2.53, 4.24], [4.74, -6.77, 4.23], [7.73, -2.53, 4.25], [7.74, -6.77, 4.25], [10.73, -2.53, 4.26], [10.74, -6.77, 4.26], [13.76, -2.53, 4.27], [13.73, -6.77, 4.24], [1.76, -2.54, 4.23], [1.78, -6.76, 4.25], [4.79, -0.41, 6.42], [4.78, -4.65, 6.43], [7.76, -0.42, 6.45], [7.76, -4.64, 6.45], [10.77, -0.42, 6.43], [10.74, -4.65, 6.41], [13.76, -0.42, 6.45], [13.79, -4.65, 6.4], [1.79, -0.42, 6.44], [1.8, -4.64, 6.43], [4.8, -6.76, 8.6], [4.8, -2.51, 8.37], [7.8, -6.74, 8.4], [10.82, -6.76, 8.5], [10.81, -2.51, 8.44], [13.79, -6.77, 8.5], [13.79, -2.51, 8.51], [1.81, -6.74, 8.45], [1.79, -2.55, 8.58], [5.0, -4.74, 11.41], [7.72, -0.57, 10.93], [10.69, -6.64, 12.52], [7.79, -11.02, 8.62], [10.68, -0.52, 11.18], [14.04, -6.21, 12.86], [14.09, -8.81, 11.36], [1.75, -4.63, 11.17], [2.16, -2.32, 12.56], [4.81, -7.49, 12.15], [7.76, -2.78, 12.36], [13.04, -3.26, 12.8], [7.98, -5.89, 12.13]]}, "run_times": ["search for forms and paths on the learned potential PET-MAD (227 atoms): 10,996 s on 16 vCPUs (Intel Xeon).", "r²SCAN relaxations of forms, paths and saddles in the DFT code, 27 runs (227 atoms): 18 to 458 s each on one H100.", "force constants on the learned potential PET-MAD, from which DFT's optimiser starts, 24 runs (227 atoms): 79 to 882 s each on 8 vCPUs (AMD EPYC, Intel Xeon).", "search for forms and paths on the learned potential PET-MAD, 15 runs (127 to 227 atoms): 3 to 6,475 s each on 8 vCPUs (AMD EPYC, Intel Xeon).", "r²SCAN single point, with a search for lower electronic states, in the DFT code, 21 runs (127 to 432 atoms): 36 to 125 s each on one H100.", "PBEsol stresses of the perfect crystal, for its lattice, in the DFT code (2 atoms): 8 s on 16 vCPUs (AMD EPYC).", "PBEsol single point, with a search for lower electronic states, in the DFT code, 8 runs (127 to 228 atoms): 23 to 35 s each on one H100.", "RPBE stresses of the perfect crystal, for its lattice, in the DFT code (2 atoms): 8 s on 16 vCPUs (AMD EPYC).", "RPBE single point, with a search for lower electronic states, in the DFT code, 8 runs (127 to 228 atoms): 22 to 37 s each on one H100.", "r²SCAN relaxations of forms, paths and saddles in the DFT code, 6 runs (127 atoms): 290 to 1,556 s each on 8 vCPUs (AMD EPYC, Intel Xeon).", "r²SCAN single point, with a search for lower electronic states, in the DFT code (128 atoms): 322 s on 16 vCPUs (AMD EPYC).", "PBEsol single point, with a search for lower electronic states, in the DFT code (128 atoms): 115 s on 16 vCPUs (AMD EPYC).", "RPBE single point, with a search for lower electronic states, in the DFT code (128 atoms): 113 s on 16 vCPUs (AMD EPYC).", "r²SCAN relaxation (127 atoms): 564 s on 8 vCPUs (Intel Xeon).", "r²SCAN relaxation (431 atoms): 40 s on one H100."]}